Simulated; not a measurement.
{"formula": "Hf2Bi", "space_group": "I4/mmm", "property": "a calculation that gave no result", "of": {"calculation": "magnetocrystalline anisotropy", "settings": {"functional": "r2SCAN", "self-consistent": false}}, "method": {"name": "magnetocrystalline anisotropy, for the crystal as relaxed in r²SCAN", "program": "dft"}, "caution": "The crystal's structure or ground state is in some doubt; see the notes after the results.", "structure": {"cell": {"a": 3.753, "c": 9.719}, "sites": [["Hf", "4e", 0, 0, 0.3352], ["Bi", "2a", 0, 0, 0]], "relaxed_in": "r²SCAN", "starting_structure": "a calculated one from the Open Quantum Materials Database"}, "ground_state": {"method": "r²SCAN", "program": "dft", "energy_above_hull_meV_per_atom": 43, "magnetic_order": "ferromagnetic", "kind_of_order_is_decided_in_this_method": false}, "notes_on_the_results": {"notes": ["The anisotropy is not settled, since the spins' response to spin–orbit coupling could not be solved.", "The remaining notes are on the crystal's structure and ground state.", "The crystal lies 43 meV per atom above another structure of this formula, one from the Materials Project in space group C2/m.", "The magnetic order is undecided, since the lowest states are too close to rank with confidence. DFT often gives a metal weak moments that the real one lacks, so this one's may not be real."]}, "run_times": {"this_calculation": ["r²SCAN single point with force-theorem magnetic anisotropy, stopped by an error (3 atoms, 576 k-points, spin-polarised): 15 s on 16 vCPUs (Intel Xeon)."]}}